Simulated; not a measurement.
{"formula": "Ag2CdSiTe3S", "space_group": "Cm", "property": "Raman spectrum", "method": {"name": "harmonic modes at Γ, from force constants by displacements in r²SCAN+rVV10, and Born charges and Raman tensors by perturbation theory in r²SCAN, with Placzek's formula for a powder's areas at 532 nm and 300 K, off resonance", "program": "The DFT code, with our own scripts for the modes, their symmetries and their areas", "known_error": "In our tests on 40 insulators, half of 110 measured Raman lines were met within 1.4%, and nine in ten within 7%; the line of largest area was the one that is measured strongest in 8 of 10 crystals (whose spectra we took from memory), and no efficiency was set against a measured one."}, "notes": ["Strongest means of largest area. Widths aren't calculated, and a narrow line may stand taller.", "Only a few kinds of bond are examined in naming a mode's motion, so it may also stretch others.", "Stability away from Γ wasn't calculated.", "The values leave out spin–orbit coupling.", "The remaining notes are on the crystal's structure and ground state.", "r²SCAN+rVV10 puts Cu's and Ag's filled d levels too high, so such a compound's gap is typically 0.6 to 1.1 eV too narrow, and can close."], "caution": "Some of these results are doubtful; see the notes after them.", "values": {"lines_allowed_by_symmetry": 21, "strongest_line_cm-1": 214, "strongest_line_percent_of_area": 38, "strongest_line_efficiency_1e-9_per_cm_per_sr": 5500, "total_efficiency_1e-9_per_cm_per_sr": 15000, "lines": [{"frequency_cm-1": 27, "symmetry": "A″", "area_percent_of_strongest": null, "kinetic_energy_and_motion": "Ag 44%, Te 34%, Cd 21%"}, {"frequency_cm-1": 30, "symmetry": "A′", "area_percent_of_strongest": null, "kinetic_energy_and_motion": "Cd 37%, Te 30%, Ag 28%"}, {"frequency_cm-1": 39, "symmetry": "A″", "area_percent_of_strongest": null, "kinetic_energy_and_motion": "Ag 67%, Te 25%"}, {"frequency_cm-1": 60, "symmetry": "A′", "area_percent_of_strongest": 6, "kinetic_energy_and_motion": "Ag 60%, Te 20%"}, {"frequency_cm-1": 61, "symmetry": "A″", "area_percent_of_strongest": 3, "kinetic_energy_and_motion": "Ag 68%, Te 28%"}, {"frequency_cm-1": 64, "symmetry": "A′", "area_percent_of_strongest": 13, "kinetic_energy_and_motion": "Cd 44%, Te 23%, Ag 21%"}, {"frequency_cm-1": 104, "symmetry": "A′", "area_percent_of_strongest": 6, "kinetic_energy_and_motion": "Ag 56%, Te 39%"}, {"frequency_cm-1": 115, "symmetry": "A″", "area_percent_of_strongest": 4, "kinetic_energy_and_motion": "Te 43%, Ag 35%, Cd 20%"}, {"frequency_cm-1": 116, "symmetry": "A′", "area_percent_of_strongest": 6, "kinetic_energy_and_motion": "Te 43%, Cd 27%, Ag 26%"}, {"frequency_cm-1": 131, "symmetry": "A′", "area_percent_of_strongest": 22, "kinetic_energy_and_motion": "Te 73%, Ag 20%"}, {"frequency_cm-1": 132, "symmetry": "A″", "area_percent_of_strongest": 13, "kinetic_energy_and_motion": "Te 79%, Ag 16%"}, {"frequency_cm-1": 141, "symmetry": "A′", "area_percent_of_strongest": 27, "kinetic_energy_and_motion": "Te 64%, Ag 22%"}, {"frequency_cm-1": 145, "symmetry": "A″", "area_percent_of_strongest": 10, "kinetic_energy_and_motion": "Te 63%, Cd 20%, Ag 16%"}, {"frequency_cm-1": 146, "symmetry": "A″", "area_percent_of_strongest": 8, "kinetic_energy_and_motion": "Te 65%, Cd 18%, Ag 15%"}, {"frequency_cm-1": 151, "symmetry": "A′", "area_percent_of_strongest": 3, "kinetic_energy_and_motion": "Te 70%, Cd 23%"}, {"frequency_cm-1": 214, "symmetry": "A′", "area_percent_of_strongest": 100, "kinetic_energy_and_motion": "S 47%, Si 26%, Te 24%; shifts SiS groups"}, {"frequency_cm-1": 240, "symmetry": "A″", "area_percent_of_strongest": 21, "kinetic_energy_and_motion": "S 85%; stretches Ag–S"}, {"frequency_cm-1": 240, "symmetry": "A′", "area_percent_of_strongest": 21, "kinetic_energy_and_motion": "S 85%; shifts SiS groups"}, {"frequency_cm-1": 336, "symmetry": "A″", "area_percent_of_strongest": 2, "kinetic_energy_and_motion": "Si 89%; turns SiS groups"}, {"frequency_cm-1": 342, "symmetry": "A′", "area_percent_of_strongest": 2, "kinetic_energy_and_motion": "Si 86%; turns SiS groups"}, {"frequency_cm-1": 462, "symmetry": "A′", "area_percent_of_strongest": "<1", "kinetic_energy_and_motion": "Si 60%, S 39%; stretches Si–S"}], "optical_modes_by_where_symmetry_allows_them": {"Raman and infrared": "12A′ + 9A″"}, "mean_electronic_permittivity": 8.4}, "structure": {"cell": {"a": 8.512, "b": 8.705, "c": 7.389, "beta": 124}, "sites": [["Ag", "4b", 0, 0.221, 0], ["Cd", "2a", 0.5042, 0, 0.465], ["Si", "2a", 0.0198, 0, 0.4628], ["Te", "2a", 0.6597, 0, 0.2077], ["Te", "4b", 0.1175, 0.2275, 0.7153], ["S", "2a", 0.1288, 0, 0.2621]], "relaxed_in": "r²SCAN+rVV10", "starting_structure": "a calculated one from the Open Quantum Materials Database"}, "ground_state": {"method": "r²SCAN+rVV10", "program": "dft", "energy_above_hull_meV_per_atom": 63, "magnetic_order": "none"}, "notes_on_the_results": {"notes": ["Its lines under 50 cm⁻¹ aren't counted among the strongest, in the shares or in the efficiencies. They lie close to the laser's own line, and their areas go nearly as the inverse square of an unsure frequency. As calculated, and in percent of the strongest line above 50 cm⁻¹, those areas are 5 at 27, 7 at 30 and 7 at 39 cm⁻¹.", "In the vibration at 214 cm⁻¹, with the largest move of an atom taken as 0.1 Å, the first-order changes of length include +0.02 Å for Si–S (2.14 Å long), −0.02 Å for Ag–S (2.51 Å long), +0.04 to +0.07 Å for Si–Te (2.52 to 2.55 Å long, and changing most at 2.55) and −0.09 Å for Cd–S (2.66 Å long).", "For the three strongest lines above 50 cm⁻¹, the sites with at least 15% of the kinetic energy are: S (47%) and Si (26%) in the A′ line at 214 cm⁻¹; Te2 (49%), Ag (22%) and Te1 (16%) in the A′ line at 141 cm⁻¹; Te2 (42%), Te1 (31%) and Ag (20%) in the A′ line at 131 cm⁻¹. An element's sites are numbered in the structure's order.", "With a least direct gap of only 0.82 eV in r²SCAN+rVV10, the Raman strengths are rough, and in our test a gap of 1.2 eV gave ZnO the wrong strongest line. They grow fast as a gap narrows, so any error in the gap shows in them, and a laser of 2.33 eV that is near the real gap, or above it, gives other strengths, by resonance.", "Polar modes are given at their transverse frequencies, with only the Raman area that is scattered within about 15 cm⁻¹ of those. Their longitudinal and oblique waves scatter at other frequencies, up to 481 cm⁻¹, and are left out of the lines, the total and the shares."]}, "run_times": {"this_property": ["r²SCAN+rVV10 finite-difference Γ-point phonons with their ground state (8 atoms, 100 k-points): 2.2 min on 16 vCPUs (AMD EPYC).", "r²SCAN DFPT permittivity and Born charges with their ground state (8 atoms, 100 k-points, further k-points of its own for the field's response): 2.5 min on 16 vCPUs (AMD EPYC).", "r²SCAN DFPT Raman tensors and χ⁽²⁾ with their ground state (8 atoms, 48 k-points, 294-point k-mesh for the density and further k-points of its own for the field's response): 16 min on 16 vCPUs (AMD EPYC).", "Together these used 5.6 vCPU-hours."]}}